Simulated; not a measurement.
{"formula": "PuC10O2N2H10Cl4", "space_group": "P-1", "property": "effective masses", "method": {"name": "r²SCAN+rVV10 without spin–orbit coupling or phonons, as the bare bands' conductivity masses, averaged over each edge's carriers at 300 K", "program": "The DFT code and BoltzTraP2 26.3.1", "known_error": "We have no test on magnets or on crystals of molecules or on bands as narrow as its electrons' and holes', whose masses depend strongly on the functional, and whose real carriers often hop as small polarons."}, "notes": ["A carrier's mass is the harmonic mean over directions.", "The distance to the next band is the least at one k-point, among the states within 0.1 eV of the edge.", "A density-of-states mass is that of one band with both spins which would hold as many carriers.", "The moments are held in their order, which a real crystal may have lost at 300 K. Another order, even of nearly the same energy, can halve or double a heavy mass.", "Values are capped at 50 mₑ. A heavier mass is only rough, and the interpolation's noise can make it far too light.", "In reality an actinide's 5f bands are much changed by spin–orbit coupling and by correlation, which are left out, so the figures for any edge that is made of them are only a rough guide.", "Coordinates of k are in the reciprocal axes of the conventional cell.", "The remaining notes are on the crystal's structure and ground state.", "A partly filled 5f shell has several states in r²SCAN, and a calculation can end in one that is up to 0.1 eV per atom above the lowest, with another gap and another ranking of the magnetic orders.", "r²SCAN puts the filled 5f levels of plutonium too high and the empty ones too low, so the real gap may be much wider than r²SCAN's.", "With spin–orbit coupling a gap in r²SCAN+rVV10 is usually too narrow, so it needn't be nearer the real one than the gap without.", "r²SCAN+rVV10 can choose the wrong magnetic order, or give one to a crystal that really has none."], "caution": "Some of these results are doubtful; see the notes after them.", "structure": {"cell": {"a": 5.352, "b": 8.594, "c": 8.769, "alpha": 71.17, "beta": 71.49, "gamma": 86.93}, "sites": [["N", "2i", 0.3716, 0.2855, 0.2548], ["H", "2i", 0.1349, 0.4707, 0.1729], ["H", "2i", 0.2118, 0.6314, 0.3435], ["H", "2i", 0.2938, 0.7549, 0.4769], ["H", "2i", 0.336, 0.2251, 0.1798], ["H", "2i", 0.3882, 0.895, 0.659], ["Pu", "1a", 0, 0, 0], ["C", "2i", 0.2565, 0.428, 0.2547], ["C", "2i", 0.3023, 0.5145, 0.3515], ["C", "2i", 0.4199, 0.6972, 0.5521], ["C", "2i", 0.4696, 0.4537, 0.4498], ["C", "2i", 0.4716, 0.7793, 0.651], ["O", "2i", 0.3227, 0.9452, 0.9244], ["Cl", "2i", 0.0228, 0.9299, 0.3146], ["Cl", "2i", 0.1538, 0.3075, 0.9467]], "relaxed_in": "r²SCAN+rVV10", "starting_structure": "a measured one from the Crystallography Open Database"}, "values": {"electron_mass_mₑ": "over 50", "electron_masses_by_direction_mₑ": {"at 4° from b": "over 50", "at 9° from the normal to the ab plane": "over 50", "at 10° from the normal to the bc plane": "over 50"}, "electron_density_of_states_mass_mₑ": 17, "effective_density_of_conduction_states_at_300_K_per_cm3": 1.8e+21, "conduction_bottom_at": "zone-boundary point k = (0.5, 0, 0)", "distance_to_the_next_conduction_band_of_its_spin_eV": 0.07, "distance_to_the_conduction_bottom_of_the_other_spin_eV": 0.28, "hole_mass_mₑ": 13, "hole_masses_by_direction_mₑ": {"at 10° from b": 8.0, "at 21° from [1−11]": 14, "at 12° from the normal to the bc plane": 24}, "hole_density_of_states_mass_mₑ": 6.4, "effective_density_of_valence_states_at_300_K_per_cm3": 4e+20, "valence_top_at": "zone-boundary point k = (0.5, 0, 0)", "distance_to_the_next_valence_band_of_its_spin_eV": 0.23, "distance_to_the_valence_top_of_the_other_spin_eV": 0.4}, "ground_state": {"method": "r²SCAN+rVV10", "program": "dft", "energy_above_hull_meV_per_atom": 239, "magnetic_order": "ferromagnetic", "kind_of_order_is_decided_in_this_method": false}, "notes_on_the_results": {"notes": ["Electrons, whose edge lies at the zone-boundary point k = (0.5, 0, 0): 140 mₑ at 4° from b, 380 at 9° from the normal to the ab plane and 2400 at 10° from the normal to the bc plane, with a harmonic mean of 300. Their density-of-states mass, that of one band with both spins which would hold as many carriers as all their valleys do, is 17.1 mₑ. At the edge's own wavevector, the next band of its spin lies 0.13 eV higher. Among the states within 0.1 eV of the edge, that vertical distance falls to about 0.07 eV. The other spin's edge lies about 0.28 eV higher.", "The gap of these bands, 1.55 eV, is well under HSE06's, 3.06, so their edges may be other states than the real ones, or have other shapes.", "The remaining notes are on the crystal's structure and ground state.", "The ground state's moments on plutonium are the spins alone, without the orbital moments that spin–orbit coupling brings. The real moments on plutonium, and their order, may be quite different, or they may vanish.", "The magnetic order is undecided, since the lowest states are too close to rank with confidence."]}, "run_times": {"this_property": ["r²SCAN+rVV10 single point with band energies, 5 runs (29 atoms, 128 k-points, spin-polarised): from 63 s (bands at 1 k-point) to 2.0 min (bands at 320 k-points) on 16 vCPUs (AMD EPYC), summing to 8.1 min.", "BoltzTraP2, band interpolation and Boltzmann transport (29 atoms, 7 bands, 339 irreducible k-points): 4 s on 4 vCPUs (AMD EPYC).", "Together these used 2.2 vCPU-hours."]}}